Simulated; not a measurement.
{"formula": "SrGe2F11", "space_group": "Ima2", "property": "electric field gradients and quadrupole couplings", "method": {"name": "r²SCAN", "program": "dft", "known_error": "In our tests on 74 crystals, none a known magnet or with a U, 83 quadrupole couplings lay typically 10% from the measured ones, but small ones can be far off, and in four salts with nearly degenerate d orbitals Fe's Mössbauer splittings were mostly 1.6 to 3 times too large."}, "notes": ["The gradients are for atoms at rest. Vzz is the tensor's principal value of largest size. A coupling is the size of eQVzz/h, for the isotope's tabulated quadrupole moment Q (Stone, IAEA, INDC(NDS)-0833, 2021). A site's number counts its element's sites in the structure's order.", "The gradients are those of the magnetic state, whose order, uneven filling of the orbitals or slight distortion can give a site a gradient or an asymmetry that the structure's symmetry forbids. Where it makes a site's atoms differ, the largest is given. An NQR line leaves out the hyperfine field of that order, which would split it.", "The remaining notes are on the crystal's structure and ground state.", "Where the moments lie on non-metals, the gap in r²SCAN can be far narrower than a hybrid functional's.", "r²SCAN can choose the wrong magnetic order, or give one to a crystal that really has none."], "caution": "Some of these results are doubtful; see the notes after them.", "values": {"sites": {"Sr": {"Vzz_1e21_V_per_m2": -3.35, "asymmetry": 0.85, "isotope": "87Sr", "quadrupole_coupling_size_MHz": 24.7, "highest_NQR_line_MHz": 3.86}, "Ge1": {"Vzz_1e21_V_per_m2": 8.92, "asymmetry": 0.0, "Vzz_axis": "towards a neighbouring F", "isotope": "73Ge", "quadrupole_coupling_size_MHz": 42.3, "highest_NQR_line_MHz": 7.05}, "Ge2": {"Vzz_1e21_V_per_m2": 5.45, "asymmetry": 0.12, "Vzz_axis": "towards a neighbouring F", "isotope": "73Ge", "quadrupole_coupling_size_MHz": 25.8, "highest_NQR_line_MHz": 4.3}, "F1": {"Vzz_1e21_V_per_m2": 22.8, "asymmetry": 0.67}, "F2": {"Vzz_1e21_V_per_m2": 23.2, "asymmetry": 0.7}, "F3": {"Vzz_1e21_V_per_m2": 16.6, "asymmetry": 0.0}, "F4": {"Vzz_1e21_V_per_m2": 15.4, "asymmetry": 0.17}, "F5": {"Vzz_1e21_V_per_m2": 15.3, "asymmetry": 0.19}, "F6": {"Vzz_1e21_V_per_m2": 15.8, "asymmetry": 0.25}, "F7": {"Vzz_1e21_V_per_m2": 16.4, "asymmetry": 0.22}}}, "structure": {"cell": {"a": 10.688, "b": 9.776, "c": 8.714}, "sites": [["Sr", "4a", 0, 0, 0], ["Ge", "4b", 0.25, 0.2533, 0.2462], ["Ge", "4b", 0.25, 0.7654, 0.2873], ["F", "4b", 0.25, 0.1078, 0.3843], ["F", "4b", 0.25, 0.1014, 0.6071], ["F", "4b", 0.25, 0.6617, 0.9667], ["F", "8c", 0.1325, 0.1561, 0.8459], ["F", "8c", 0.1328, 0.1617, 0.1462], ["F", "8c", 0.1355, 0.6372, 0.3165], ["F", "8c", 0.1362, 0.6408, 0.6836]], "relaxed_in": "r²SCAN", "starting_structure": "a calculated one from the Alexandria database"}, "ground_state": {"method": "r²SCAN", "program": "dft", "energy_above_hull_meV_per_atom": 67, "magnetic_order": "antiferromagnetic"}, "notes_on_the_results": {"notes": ["By Löwdin's projections, Ge1's p orbital along the axis of Vzz holds 0.44 electrons, and the two across it 0.45 each on average; Ge2's p orbital along the axis of Vzz holds 0.42 electrons, and the two across it 0.45 each on average. These counts move charge from anions to cations, so they compare only between sites with like neighbours, and to about 0.03 electron. In our tests an imbalance of under 0.2 electron followed the gradient poorly.", "Where the asymmetry is near 1, Vzz's sign and axis say little.", "The remaining notes are on the crystal's structure and ground state.", "The crystal's relaxation moved far from the starting structure."]}, "run_times": {"this_property": ["r²SCAN single point with electric field gradients (28 atoms, 96 k-points, spin-polarised): 78 s on 16 vCPUs (AMD EPYC).", "r²SCAN single point (28 atoms, 96 k-points, spin-polarised): 2.0 min on 16 vCPUs (AMD EPYC).", "Together these used 53 vCPU-minutes."]}}